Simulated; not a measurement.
{"formula": "Sr4MnN4", "space_group": "P-1", "property": "band gap", "method": {"name": "HSE06, without phonons or spin–orbit coupling", "program": "dft", "known_error": "In our tests on 44 magnetic insulators of 3d metals, HSE06 missed the measured gap, mostly an edge of absorption, by 0.7 eV on average, and was usually too wide."}, "notes": ["Whether the gap is direct is judged in the zone of the magnetic cell, which is twice as large as the crystal's primitive cell and folds its bands.", "HSE06 can hold up moments and open a false gap in a compound that is really a metal, as many with one d electron or a mixed valence are.", "The remaining notes are on the crystal's structure and ground state.", "r²SCAN can choose the wrong magnetic order, or give one to a crystal that really has none."], "caution": "The crystal's structure or ground state is in some doubt; see the notes after the results.", "structure": {"cell": {"a": 6.16, "b": 6.501, "c": 9.274, "alpha": 108.36, "beta": 100, "gamma": 93.36}, "sites": [["Sr", "2i", 0.2333, 0.4786, 0.3633], ["Sr", "2i", 0.268, 0.3365, 0.8735], ["Sr", "2i", 0.2617, 0.9675, 0.0871], ["Sr", "2i", 0.2406, 0.0662, 0.4834], ["Mn", "2i", 0.2879, 0.7222, 0.7305], ["N", "2i", 0.0702, 0.8902, 0.7778], ["N", "2i", 0.1853, 0.4414, 0.6299], ["N", "2i", 0.4663, 0.7172, 0.9018], ["N", "2i", 0.4567, 0.8251, 0.6216]], "relaxed_in": "r²SCAN", "starting_structure": "a calculated one from the Materials Project"}, "values": {"band_gap_eV": 0.66, "gap_type": "indirect", "least_direct_gap_eV": 0.89}, "ground_state": {"method": "r²SCAN", "program": "dft", "energy_above_hull_meV_per_atom": 78, "band_gap_eV": 0.41, "magnetic_order": "antiferromagnetic"}, "notes_on_the_results": {"notes": ["The remaining notes are on the crystal's structure and ground state.", "The crystal's relaxation moved far from the starting structure.", "Another structure of this formula, one from the Materials Project in space group Pnma, lies 32 meV per atom below the crystal."]}, "run_times": {"this_property": ["HSE06 single point with band energies, 2 runs (36 atoms, 18 k-points, bands at 10 k-points, spin-polarised): 1.7 to 1.8 min each on 32 vCPUs.", "PBEsol+U single point, 4 runs (36 atoms, 6 k-points, spin-polarised): 23 to 58 s each on 4 vCPUs (Intel Xeon), summing to 2.3 min.", "PBEsol+U search for the lowest filling of the orbitals (36 atoms, 6 k-points, spin-polarised, light settings): 1.8 min on 4 vCPUs (Intel Xeon).", "Together these used 2.1 vCPU-hours."]}}